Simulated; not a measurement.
{"formula": "Li3PaSn2Te6", "space_group": "C2/m", "property": "band gap", "method": {"name": "HSE06, without phonons or spin–orbit coupling, but for the values that name the coupling", "program": "dft", "known_error": "In our three tests on gaps that end in an empty f level, HSE06 without spin–orbit coupling lay 0 to 1.1 eV above the measured optical gap."}, "notes": ["The change that spin–orbit coupling makes to the gap is from HSE06 made self-consistent with it.", "Coordinates of k are in the reciprocal axes of the conventional cell.", "The remaining notes are on the crystal's structure and ground state.", "Few compounds of Pa have been made, so a missing competing phase is likelier than usual."], "structure": {"cell": {"a": 7.675, "b": 13.314, "c": 7.292, "beta": 110.57}, "sites": [["Li", "2a", 0, 0, 0], ["Li", "4g", 0, 0.3303, 0], ["Pa", "2d", 0, 0.5, 0.5], ["Sn", "4h", 0, 0.1663, 0.5], ["Te", "4i", 0.2635, 0, 0.7523], ["Te", "8j", 0.2456, 0.34, 0.7569]], "relaxed_in": "r²SCAN+rVV10", "starting_structure": "a calculated one from the Alexandria database"}, "values": {"band_gap_eV": 1.09, "gap_type": "indirect", "valence_top_at": "zone-boundary point k = (0, 1, 0)", "conduction_bottom_at": "zone-boundary point k = (0, 1, 0.5)", "least_direct_gap_eV": 1.22, "least_direct_gap_at": "zone-boundary point k = (0, 1, 0)", "band_gap_with_spin_orbit_eV": 0.97, "least_direct_gap_with_spin_orbit_eV": 1.07}, "ground_state": {"method": "r²SCAN+rVV10", "program": "dft", "energy_above_hull_meV_per_atom": 15, "band_gap_eV": 0.63, "band_gap_with_spin_orbit_eV": 0.47, "magnetic_order": "none"}, "notes_on_the_results": {"notes": ["The coupling changes the ground state's gap by at most a third, and on average narrows its direct gaps by under a third of the least one, so the bands are taken not to be inverted by it."]}, "run_times": {"this_property": ["HSE06 single point with band energies, 3 runs (12 atoms): from 2.1 min (3×3×3 k-mesh, bands at 7 k-points) to 2.9 min (40 k-points, bands at 4 k-points) on 16 vCPUs (Intel Xeon), summing to 7.3 min.", "HSE06 single point, 3 runs (12 atoms): from 33 s (18 k-points) to 1.8 min (40 k-points) on 16 vCPUs (Intel Xeon), summing to 3.3 min.", "HSE06+SOC single point with band energies (12 atoms, 3×3×3 k-mesh, bands at 3 k-points): 7.4 min on 32 vCPUs (Intel Xeon).", "Together these used 6.8 vCPU-hours."]}}